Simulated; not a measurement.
{"formula": "Cs2TeBr4Cl2", "space_group": "I4/mmm", "property": "band gap under pressure", "method": {"name": "r²SCAN+rVV10, from cells of slightly less and more volume with the shape and atoms relaxed, at 0 K", "program": "dft", "known_error": "In our tests of r²SCAN on nine mostly stiff crystals without moments, the gap's dE/d ln V was on average 1.0 eV from the measured one and its dE/dP 7 meV per GPa, though a soft crystal's error per GPa can be many times that."}, "notes": ["The slopes leave out spin–orbit coupling, which can change them.", "The remaining notes are on the crystal's structure and ground state.", "The gap of a halide in r²SCAN+rVV10 is typically 25 to 35% too narrow, by our tests."], "values": {"gap_slope_with_pressure_meV_per_GPa": -145, "gap_slope_with_log_volume_eV": 2.22, "least_direct_gap_slope_with_log_volume_eV": 1.18, "hydrostatic_bulk_modulus_GPa": 15.3}, "structure": {"cell": {"a": 7.583, "c": 10.707}, "sites": [["Cs", "4d", 0, 0.5, 0.25], ["Te", "2a", 0, 0, 0], ["Br", "8h", 0.2531, 0.2531, 0], ["Cl", "4e", 0, 0, 0.2387]], "relaxed_in": "r²SCAN+rVV10", "starting_structure": "a calculated one from the Open Quantum Materials Database"}, "ground_state": {"method": "r²SCAN+rVV10", "program": "dft", "energy_above_hull_meV_per_atom": 4, "band_gap_eV": 2.18, "band_gap_with_spin_orbit_eV": 2.1, "magnetic_order": "none"}, "notes_on_the_results": {"notes": ["With 2% less and more volume (steps of 0.02 in ln V), and the shape and atoms relaxed, the pressure changes by +0.33 and −0.28 GPa, which is a bulk modulus of 15.3 GPa. Each 1% of volume changes a by 0.31% and c by 0.37%.", "The r²SCAN+rVV10 gap changes by −44 meV when squeezed and by +45 meV when stretched, so dE/d ln V is 2.22 eV and dE/dP is −144.9 meV per GPa.", "The least direct gap changes by −23 meV when squeezed and by +24 meV when stretched, so its dE/d ln V is 1.18 eV and its dE/dP is −76.8 meV per GPa.", "The remaining notes are on the crystal's structure and ground state.", "The crystal's relaxation began in space group I4/m with 9 atoms in the primitive cell, and ended within 0.03 Å of the higher symmetry of space group I4/mmm."]}, "run_times": {"this_property": ["r²SCAN+rVV10 relaxation in a fixed cell, 7 runs (9 atoms, 5×5×5 k-mesh): from 7 s (2 steps) to 17 s (4 steps) on 16 vCPUs (Intel Xeon), summing to 72 s.", "r²SCAN+rVV10 single point with band energies, 3 runs (9 atoms, 3×3×3 k-mesh, bands at 16 k-points): 9 s each on 4 vCPUs (Intel Xeon), summing to 27 s.", "Together these used 21 vCPU-minutes."]}}